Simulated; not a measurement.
{"series": "Core levels after a step on hydroxylated anatase TiO₂(001), with 4.7 terminal OH per nm²: ZrL₄ binds at O–H and loses L as HL", "what_changes": "the ligand L", "about": "These values are gathered from the members' own records, and the series may have further members that aren't given here. A pair of members is compared in the methods that have both. The methods disagree on it if two put it in opposite orders, each by more than any stated margin, and it's otherwise too close to tell if one is within that margin. Signs are counted likewise. A percentage is null where the mean size is within the margin. Agreement between methods doesn't show that they're right.", "quantities": [{"quantity": "Zr 3d5/2 binding energy from the clean face's vacuum level, in eV", "methods_and_checks": ["Plane-wave PAW DFT in VASP 6.6.1, as the difference of total energies with and without a core hole, corrected on a surface for the hole's periodic images. Each functional takes the same structure, which r²SCAN+rVV10 in our DFT code relaxed, mostly from a learned potential's proposal. Each element's binding energies are tied to one measured line, so the functionals' agreement on their size shows little, and it's their changes between members that test them. The runs have a frozen core, and on our test molecules r²SCAN's 2p shifts of Al, Si, P and S were on average 6 to 7% larger than all-electron PySCF's, by up to 0.6 eV, and some metals' were off by as large a share or more. A small shift whose initial- and final-state parts nearly cancel can be off by a larger one. A member with unlike atoms of an element gives the sort that its note names. Unless the quantity names an element, that atom can be of another element from one member to the next, as the one that binds comes first. Outside metals each face has its own zero, its vacuum level, so a change of binding energy between faces includes that of their potentials, and spectra wouldn't show it as it stands. Members can differ in their site and coverage, and their own records have the known errors."], "members": [{"member": "Cl", "note": "3d5/2 of Zr in Cl3Zr, bonded to 3 Cl, and to 2 O of the surface; its sort is unchecked against measurements", "r²SCAN": 187.66, "HSE06": 187.71, "PBEsol": 187.24}, {"member": "NMe₂", "note": "3d5/2 of Zr in C6H18N3Zr, bonded to 3 N, and to 3 O of the surface; its own record has a doubt; its sort is unchecked against measurements", "r²SCAN": 186.63, "HSE06": 186.69, "PBEsol": 186.27}], "agreement": {"margin": 0.1, "all methods": {"on_each_member's_sign": {"agree": 2, "disagree": 0}, "on_each_pair's_order": {"agree": 1, "disagree": 0}}, "HSE06 against r²SCAN": {"on_each_member's_sign": {"agree": 2, "disagree": 0}, "on_each_pair's_order": {"agree": 1, "disagree": 0}, "mean_difference": 0.055, "mean_absolute_difference_as_percent_of_the_mean_size": 0.0, "mean_absolute_difference_in_changes_between_members_as_percent_of_their_mean_size": 1.0}, "PBEsol against r²SCAN": {"on_each_member's_sign": {"agree": 2, "disagree": 0}, "on_each_pair's_order": {"agree": 1, "disagree": 0}, "mean_difference": -0.39, "mean_absolute_difference_as_percent_of_the_mean_size": 0.2, "mean_absolute_difference_in_changes_between_members_as_percent_of_their_mean_size": 5.8}}}, {"quantity": "shift from the substrate's own line, of a surface atom that the species has changed, in eV", "methods_and_checks": ["Plane-wave PAW DFT in VASP 6.6.1, as the difference of total energies with and without a core hole, corrected on a surface for the hole's periodic images. Each functional takes the same structure, which r²SCAN+rVV10 in our DFT code relaxed, mostly from a learned potential's proposal. Each element's binding energies are tied to one measured line, so the functionals' agreement on their size shows little, and it's their changes between members that test them. The runs have a frozen core, and on our test molecules r²SCAN's 2p shifts of Al, Si, P and S were on average 6 to 7% larger than all-electron PySCF's, by up to 0.6 eV, and some metals' were off by as large a share or more. A small shift whose initial- and final-state parts nearly cancel can be off by a larger one. A member with unlike atoms of an element gives the sort that its note names. Unless the quantity names an element, that atom can be of another element from one member to the next, as the one that binds comes first. Outside metals each face has its own zero, its vacuum level, so a change of binding energy between faces includes that of their potentials, and spectra wouldn't show it as it stands. Members can differ in their site and coverage, and their own records have the known errors."], "members": [{"member": "Cl", "note": "1s of surface O bonded to Ti, and to Zr of the species; its sort is unchecked against measurements", "r²SCAN": 0.11, "HSE06": 0.03, "PBEsol": 0.12}, {"member": "NMe₂", "note": "2p3/2 of surface Ti bonded to 5 O, and to N of the species; its own record has a doubt; its sort is unchecked against measurements. Its energy was slow to settle, probably as electrons drifted into a level that the hole pulls down, so every functional's value may include some or all of that transfer.", "HSE06": -0.43, "PBEsol": -0.33}]}]}